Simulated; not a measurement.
{"subject": "A step of wet etching: the Si–Si bond of Si(OH)₃–SiH₂BH₃⁻, attacked in water by F⁻, with 3 further water molecules", "context": "The cluster is a free molecule that stands for one site of boron-doped silicon, with no lattice to hold it. The etchant is met in ammonium fluoride and buffered HF. Clusters and etchants are crossed systematically, so this needn't be a workable etch, and one step's rate isn't a film's etch rate.", "cluster_smiles": "[BH3-][SiH2:2][Si:1](O)(O)O", "etchant_smiles": "[F-:3]", "numbered_atoms": "1 is the centre, 2 leaves it, and 3 or an atom like it attacks. Protons on N, O, S and halogens are free to move, so the names are of the starting forms.", "total_charge": -2, "method": {"search": "A learned potential (OrbMol-v2), with a correction for the solvent that we fitted to DFT, searched at random for the complexes, intermediates and saddles, with protons passing directly or by way of the other molecules. It kept only paths on which the named etchant breaks the named bond, though a water may bind the centre too, and which leave the cluster's other bonds whole. So an attack by another of the molecules, on another bond or on a capping group may be faster. Most of that search ran on a quicker network that we taught to copy the potential, which then refined the lowest. All structures are closed shells, so no path by way of radicals, or of the solid's own electrons and holes, was searched.", "structures_and_vibrations": "B3LYP-D4 in PySCF, in a C-PCM continuum of water with SMD's radii (but at least 2 Å for metals), then converged the lowest candidates, followed each saddle downhill to both its ends by relaxations in short steps, and gave the vibrations, by differences of its forces. Its basis is def2-SVP on H to F, and def2-TZVP on heavier atoms without the main groups' f functions, with diffuse functions on N, chalcogens and halogens. Every structure, vibration and energy here is from DFT or beyond. ", "energies": "Final energies are single points by PySCF, in the def2-TZVPD basis with density fitting, in SMD's continuum of water at 25 °C, with SMD18's radii for Br and I and at least 2 Å for each metal. Elements past Kr have def2's scalar-relativistic core potentials, and there is no other relativity, no spin–orbit coupling and no counterpoise correction. The second continuum is C-PCM, with 1.2 times the van der Waals radii (1.32 Å for H, and at least 2.4 Å for metals) and no surface tensions. The values in a vacuum are on the same structures. There most ions with two or more negative charges don't bind their last electrons, which only the basis holds in. CCSD(T) is a composite estimate of its basis limit in a vacuum, with ωB97M-V's solvation energy added: Hartree–Fock in quadruple zeta, MP2's correlation extrapolated from triple and quadruple zeta (both by PySCF), and Psi4's DLPNO-CCSD(T) less its local MP2 in triple zeta, with its normal cut-offs, but for a tight one on pairs and looser ones on triples. The bases are jun-cc-pV(n+d)Z for H, B to F and Al to Cl, cc-pwCVnZ for the d block, and aug-cc-pwCVnZ less its highest diffuse shell for the heavier p block, with core potentials from Cu on. The d block's outer cores and the heavier p block's d shells are correlated, and other cores are frozen. On 14 small reactions of ours, the local approximation was 0.014 eV (0.6% of their mean size) from canonical CCSD(T) on average, and at most 0.04 eV (3%), and bound every complex a little too weakly.", "charges_and_bond_orders": "Charges, Wiberg's bond orders (both in intrinsic atomic orbitals) and frontier levels are ωB97M-V's in SMD. Atoms are numbered by their lines in that point's own structure, and angles are in degrees.", "free_energies": "A free energy adds to each method's energy the zero-point and thermal terms of a rigid rotor and harmonic oscillator, with Grimme's free-rotor entropy for soft modes, at 1 mol/L. Each state is the lowest arrangement that was found for it, with no symmetry number or entropy of conformers, so values are for one bond. Changes of conformer and of hydrogen bonds, the moves of protons away from an intermediate's centre or within the reactants' and products' complexes, and a metal's uptake of water are all taken to be fast.", "barriers_and_rates": "The barrier is the largest rise in free energy along the path, from the separate reactants, their complex, or any intermediate that is reached before that rise's top. B3LYP-D4, with estimated thermal terms, judges which minima off the path are so reached. But where such a minimum seemed deep enough to raise the barrier, and its way in lay within about 30 kJ/mol of that top, ωB97M-V at 25 °C settles it for all methods. Every method's barrier is along the path that is lowest by ωB97M-V, which needn't be its own lowest. Rates are Eyring's, with no tunnelling or recrossing. The continuum is that of pure water at 25 °C at every temperature, which is a rough stand-in for a hot or concentrated bath, and its own entropy is counted in the energy. Bringing molecules together costs a gas's entropy here, so a barrier from the separate reactants probably grows too fast with temperature, by roughly 15 kJ/mol in 100 K, and these rates give no reliable activation energy."}, "known_errors": "These calculations missed their check against measurements, in every method. On 31 measured rates of molecules in water, ωB97M-V's barriers are 13 kJ/mol (17%) off on average, which is over a hundredfold in rate. It orders 49 of 53 clearly different pairs of molecules' rates rightly, but its differences are about as far off as the measured ones are large. Against 19 etch rates of Si, Ge and their compounds, each taken as one site's barrier, it's 27 kJ/mol (30%) off, and orders only 16 of 21 clear pairs rightly, so it doesn't predict selectivities. Its 22 activation energies are 30 kJ/mol (51%) too low on average. No molecule tested an oxidation, fluoride's attack on Si, or any bond of Si or Ge but Si–O, and nothing tested HfO₂, ZrO₂, a low-k film or any III–V compound but AlN. For Si–Si and Si–H bonds, ωB97M-V's barriers are 4 kJ/mol (5%) off on average against five etch rates of silicon, in baths with no oxidant. In our own tests, three new searches in place of the one, with an earlier and less thorough way of following them up, moved 102 barriers by 4 kJ/mol (6%) on average, 13 of them by over 10, and by at most 26. Converging and vibrating the structures again in a triple-zeta basis on every atom moved 21 smaller cases' barriers by 1.2 kJ/mol (1.4%) on average, and by at most 4. The forces leave out the grid's response. Adding it, on a finer grid, moved 34 structures' free energies by 0.3 kJ/mol on average (0.4% of a typical barrier), and by at most 3.", "separate_reactants": {"about": "The zero of every level is the cluster alone at 1 mol/L, and the etchant together with its waters at 1 mol/L, each in the continuum.", "cluster": {"centre": "Si3", "centre's_charge": 1.52, "centre's_neighbours": [{"atoms": "Si3–Si2", "group": "SiH₂(B), which leaves", "length_ang": 2.339, "bond_order": 0.91, "charge": 0.23}, {"atoms": "Si3–O4", "group": "OH", "length_ang": 1.67, "bond_order": 0.71, "charge": -0.93, "hydrogen_bonds_accepted": 0, "angle_from_the_leaving_atom": 111}, {"atoms": "Si3–O5", "group": "OH", "length_ang": 1.66, "bond_order": 0.73, "charge": -0.92, "hydrogen_bonds_accepted": 0, "angle_from_the_leaving_atom": 120}, {"atoms": "Si3–O6", "group": "OH", "length_ang": 1.666, "bond_order": 0.72, "charge": -0.92, "hydrogen_bonds_accepted": 0, "angle_from_the_leaving_atom": 112}], "highest_filled_eV": -8.521, "lowest_empty_eV": 0.82}, "etchant_with_its_waters": {"molecules": "F⁻ + 3 H₂O", "highest_filled_eV": -11.043, "imaginary_modes_counted_as_real_per_cm": ["44i"]}}, "mechanism": "associative: the centre takes a new group, and the bond breaks afterwards", "lowest_path_found": [{"point": "the reactants' complex", "molecules": "BSi₂H₈O₃⁻ + F⁻ + 3 H₂O", "free_energy_at_25_C_kJ_per_mol": {"ωB97M-V": 26.7, "PBE0-D3(BJ)": 20.2, "r²SCAN-D4": 15.0, "LC-ωPBE-D3(BJ)": 31.4, "CCSD(T)": 28.9, "ωB97M-V in C-PCM": 21.5}, "energy_without_thermal_terms_by_ωB97M-V_kJ_per_mol": -57.3, "centre": "Si3", "centre's_charge": 1.51, "centre's_neighbours": [{"atoms": "Si3–Si2", "group": "SiH₂(B), which leaves", "length_ang": 2.349, "bond_order": 0.9, "charge": 0.22}, {"atoms": "Si3–O4", "group": "OH", "length_ang": 1.654, "bond_order": 0.74, "charge": -0.95, "hydrogen_bonds_accepted": 0, "angle_from_the_leaving_atom": 112}, {"atoms": "Si3–O5", "group": "OH", "length_ang": 1.663, "bond_order": 0.72, "charge": -0.93, "hydrogen_bonds_accepted": 1, "angle_from_the_leaving_atom": 112}, {"atoms": "Si3–O6", "group": "OH", "length_ang": 1.665, "bond_order": 0.73, "charge": -0.92, "hydrogen_bonds_accepted": 0, "angle_from_the_leaving_atom": 116}]}, {"point": "saddle 1", "what": "Between the two ends of its descents, Si3–F7 forms.", "unstable_mode_per_cm": "144i", "that_mode_mostly_changes": ["Si3–F7"], "free_energy_at_25_C_kJ_per_mol": {"ωB97M-V": 60.3, "PBE0-D3(BJ)": 65.5, "r²SCAN-D4": 59.2, "LC-ωPBE-D3(BJ)": 68.7, "CCSD(T)": 66.4, "ωB97M-V in C-PCM": 57.5}, "energy_without_thermal_terms_by_ωB97M-V_kJ_per_mol": -19.3, "centre": "Si3", "centre's_charge": 1.49, "centre's_neighbours": [{"atoms": "Si3–Si2", "group": "SiH₂(B), which leaves", "length_ang": 2.344, "bond_order": 0.9, "charge": 0.24}, {"atoms": "Si3–O4", "group": "OH", "length_ang": 1.676, "bond_order": 0.71, "charge": -0.93, "hydrogen_bonds_accepted": 0, "angle_from_the_leaving_atom": 122}, {"atoms": "Si3–O5", "group": "OH", "length_ang": 1.712, "bond_order": 0.64, "charge": -0.9, "hydrogen_bonds_accepted": 1, "angle_from_the_leaving_atom": 100}, {"atoms": "Si3–O6", "group": "OH", "length_ang": 1.688, "bond_order": 0.67, "charge": -0.9, "hydrogen_bonds_accepted": 1, "angle_from_the_leaving_atom": 119}, {"atoms": "Si3–F7", "group": "F", "length_ang": 2.258, "bond_order": 0.2, "charge": -0.73, "hydrogen_bonds_accepted": 1, "angle_from_the_leaving_atom": 85}]}, {"point": "intermediate 1", "what": "an adduct", "molecules": "BSi₂H₈O₃F²⁻ + 3 H₂O", "free_energy_at_25_C_kJ_per_mol": {"ωB97M-V": 51.2, "PBE0-D3(BJ)": 57.0, "r²SCAN-D4": 50.0, "LC-ωPBE-D3(BJ)": 59.3, "CCSD(T)": 55.0, "ωB97M-V in C-PCM": 48.0}, "energy_without_thermal_terms_by_ωB97M-V_kJ_per_mol": -28.9, "centre": "Si3", "centre's_charge": 1.52, "centre's_neighbours": [{"atoms": "Si3–Si2", "group": "SiH₂(B), which leaves", "length_ang": 2.355, "bond_order": 0.88, "charge": 0.21}, {"atoms": "Si3–O4", "group": "OH", "length_ang": 1.7, "bond_order": 0.69, "charge": -0.93, "hydrogen_bonds_accepted": 0, "angle_from_the_leaving_atom": 124}, {"atoms": "Si3–O5", "group": "OH", "length_ang": 1.796, "bond_order": 0.51, "charge": -0.87, "hydrogen_bonds_accepted": 2, "angle_from_the_leaving_atom": 93}, {"atoms": "Si3–O6", "group": "OH", "length_ang": 1.712, "bond_order": 0.65, "charge": -0.89, "hydrogen_bonds_accepted": 1, "angle_from_the_leaving_atom": 121}, {"atoms": "Si3–F7", "group": "F", "length_ang": 1.807, "bond_order": 0.42, "charge": -0.69, "hydrogen_bonds_accepted": 0, "angle_from_the_leaving_atom": 89}]}, {"point": "saddle 2", "what": "Between the two ends of its descents, Si3–Si2 breaks and H17 moves from O5 to Si2.", "unstable_mode_per_cm": "143i", "that_mode_mostly_changes": ["Si2–Si3"], "free_energy_at_25_C_kJ_per_mol": {"ωB97M-V": 114.2, "PBE0-D3(BJ)": 112.9, "r²SCAN-D4": 105.6, "LC-ωPBE-D3(BJ)": 135.7, "CCSD(T)": 117.1, "ωB97M-V in C-PCM": 107.3}, "energy_without_thermal_terms_by_ωB97M-V_kJ_per_mol": 39.5, "centre": "Si3", "centre's_charge": 1.9, "centre's_neighbours": [{"atoms": "Si3–Si2", "group": "SiH₂(B), which leaves", "length_ang": 3.23, "bond_order": 0.2, "charge": -0.28}, {"atoms": "Si3–O4", "group": "OH", "length_ang": 1.653, "bond_order": 0.71, "charge": -0.89, "hydrogen_bonds_accepted": 1, "angle_from_the_leaving_atom": 82}, {"atoms": "Si3–O5", "group": "OH", "length_ang": 1.652, "bond_order": 0.72, "charge": -0.9, "hydrogen_bonds_accepted": 1, "angle_from_the_leaving_atom": 81}, {"atoms": "Si3–O6", "group": "OH", "length_ang": 1.63, "bond_order": 0.78, "charge": -0.91, "hydrogen_bonds_accepted": 0, "angle_from_the_leaving_atom": 80}, {"atoms": "Si3–F7", "group": "F", "length_ang": 1.63, "bond_order": 0.58, "charge": -0.61, "hydrogen_bonds_accepted": 0, "angle_from_the_leaving_atom": 179}]}, {"point": "the products' complex", "molecules": "SiH₂O₃F⁻ + BSiH₆⁻ + 3 H₂O", "free_energy_at_25_C_kJ_per_mol": {"ωB97M-V": -81.7, "PBE0-D3(BJ)": -66.7, "r²SCAN-D4": -85.0, "LC-ωPBE-D3(BJ)": -63.8, "CCSD(T)": -78.8, "ωB97M-V in C-PCM": -86.4}, "energy_without_thermal_terms_by_ωB97M-V_kJ_per_mol": -149.3, "centre": "Si3", "centre's_charge": 1.92, "centre's_neighbours": [{"atoms": "Si3–Si2", "group": "SiH₃(B), which leaves", "length_ang": 4.386, "bond_order": 0, "charge": 0.48}, {"atoms": "Si3–O4", "group": "OH", "length_ang": 1.648, "bond_order": 0.72, "charge": -0.93, "hydrogen_bonds_accepted": 0}, {"atoms": "Si3–O5", "group": "OH", "length_ang": 1.642, "bond_order": 0.74, "charge": -0.96, "hydrogen_bonds_accepted": 0}, {"atoms": "Si3–O6", "group": "O", "length_ang": 1.578, "bond_order": 0.99, "charge": -1.09, "hydrogen_bonds_accepted": 2}, {"atoms": "Si3–F7", "group": "F", "length_ang": 1.637, "bond_order": 0.57, "charge": -0.61, "hydrogen_bonds_accepted": 0}]}], "barrier": {"at_25_C_kJ_per_mol": {"ωB97M-V": 114.2, "PBE0-D3(BJ)": 112.9, "r²SCAN-D4": 105.6, "LC-ωPBE-D3(BJ)": 135.7, "CCSD(T)": 117.1, "ωB97M-V in C-PCM": 107.3}, "range_over_the_methods_kJ_per_mol": 30.1, "that_range_as_percent_of_ωB97M-V's_barrier": 26, "by_ωB97M-V_it_runs": "from the separate reactants to saddle 2", "its_parts_by_ωB97M-V_kJ_per_mol": {"energy_in_a_vacuum": 210.1, "the_continuum": -170.6, "zero_point_energy": 12.6, "thermal_enthalpy": -5.9, "minus_T_times_entropy": 68.0}, "the_same_rise_by_the_structures'_B3LYP-D4_kJ_per_mol": 140.2}, "rates": [{"celsius": 25, "barrier_by_ωB97M-V_kJ_per_mol": 114.2, "log10_of_the_rate_per_second_with_1_mol_per_L_of_etchant": {"ωB97M-V": -7.2, "PBE0-D3(BJ)": -7.0, "r²SCAN-D4": -5.7, "LC-ωPBE-D3(BJ)": -11.0, "CCSD(T)": -7.7, "ωB97M-V in C-PCM": -6.0}, "log10_of_the_dilute_rate_constant_from_the_separate_reactants_by_ωB97M-V_L_per_mol_s": -7.2}, {"celsius": 80, "barrier_by_ωB97M-V_kJ_per_mol": 126.3, "log10_of_the_rate_per_second_with_1_mol_per_L_of_etchant": {"ωB97M-V": -5.8, "PBE0-D3(BJ)": -5.6, "r²SCAN-D4": -4.5, "LC-ωPBE-D3(BJ)": -9.0, "CCSD(T)": -6.2, "ωB97M-V in C-PCM": -4.8}}], "net_reaction": {"about": "That bond's reaction with the neutral reagent, between separate molecules in the continuum with no explicit water, each at 1 mol/L but for water, which is pure. Against eight measured equilibria, ωB97M-V's net reactions are 28 kJ/mol (109%) too favourable for the four in which HF replaces a borate's OH, and 6 (47%) off on average for the rest. Against the NBS tables (Wagman et al., J. Phys. Chem. Ref. Data 11, Suppl. 2, 1982), ωB97M-V in SMD hydrates a lone HF 14 kJ/mol (43%) too weakly, and a water 4 kJ/mol (16%) too strongly, which by itself makes the side with HF too high.", "smiles": "F + [BH3-][SiH2][Si](O)(O)O >> O[Si](O)(O)F + [BH3-][SiH3]", "free_energy_at_25_C_kJ_per_mol": {"ωB97M-V": -159.8, "PBE0-D3(BJ)": -139.9, "r²SCAN-D4": -157.5, "LC-ωPBE-D3(BJ)": -146.6, "CCSD(T)": -157.0, "ωB97M-V in C-PCM": -163.0}, "energy_without_thermal_terms_by_ωB97M-V_kJ_per_mol": -147.6}, "other_saddles_or_held_points": {"about": "These are the structures' own B3LYP-D4 energies, with no thermal terms, above the reactants' complex. None is on the paths above.", "list": [{"between": ["the reactants' complex", "an adduct"], "is_a_saddle": true, "energy_kJ_per_mol": 90.0, "changing_bonds_ang": ["Si–O 1.96", "F–H 1.16", "O–H 1.19"]}, {"between": ["the products' complex", "an intermediate with the bond broken and a new group on the centre"], "is_a_saddle": true, "energy_kJ_per_mol": 113.5, "changing_bonds_ang": ["Si–H 1.99", "O–H 1.13"]}]}, "starts_in_the_search": 8074, "doubts": ["With a charge of -2, the continuum's errors are likely to be much larger than usual."], "series": ["Si(OH)₃ bound to a substituted Si, in which what changes is the group that leaves", "Si(OH)₃–SiH₂BH₃⁻ with each etchant"], "structures_ang": {"the separate cluster": ["B 0.891 0.450 2.001", "Si -0.408 1.034 0.567", "Si -0.320 -0.442 -1.246", "O -0.747 -1.983 -0.768", "O -1.241 -0.161 -2.598", "O 1.186 -0.469 -1.957", "H 0.591 -0.702 2.337", "H 0.841 1.210 2.975", "H 2.025 0.461 1.505", "H -1.867 1.064 0.937", "H -0.184 2.386 -0.051", "H -0.516 -2.241 0.138", "H -2.201 -0.127 -2.479", "H 1.950 -0.481 -1.361"], "the reactants' complex": ["B 1.227 -2.244 0.749", "Si 0.652 -1.952 -1.172", "Si -0.170 0.171 -1.752", "O 0.933 1.368 -1.459", "O -1.604 0.503 -0.977", "O -0.469 0.420 -3.371", "F -0.479 1.898 2.381", "O 1.687 1.253 1.135", "O -1.622 -0.284 1.595", "O -1.651 3.093 0.333", "H 0.261 -2.158 1.517", "H 1.710 -3.377 0.844", "H 2.090 -1.413 1.057", "H 1.756 -2.159 -2.175", "H -0.417 -2.893 -1.661", "H 1.261 1.395 -0.520", "H -1.676 0.165 -0.041", "H -1.103 -0.179 -3.791", "H 1.768 0.285 1.225", "H 0.865 1.500 1.652", "H -1.184 0.537 1.966", "H -0.924 -0.967 1.609", "H -1.702 2.331 -0.276", "H -1.209 2.705 1.133"], "saddle 1": ["B 0.955 2.109 -0.129", "Si 0.072 0.899 -1.501", "Si -0.730 -1.150 -0.693", "O -1.750 -2.116 -1.607", "O 0.694 -2.091 -0.822", "O -0.968 -1.352 0.965", "F -2.682 -0.056 -0.395", "O 2.863 -0.861 0.386", "O 1.207 -1.174 2.691", "O -2.397 2.215 0.831", "H 2.099 1.697 0.110", "H 1.036 3.254 -0.589", "H 0.319 2.123 0.932", "H 1.012 0.500 -2.612", "H -1.064 1.524 -2.257", "H -2.642 -1.731 -1.593", "H 0.638 -2.994 -0.473", "H -1.786 -0.900 1.229", "H 2.146 -1.341 -0.094", "H 2.644 0.081 0.253", "H 1.908 -1.061 2.015", "H 0.391 -1.230 2.145", "H -1.427 2.305 0.854", "H -2.539 1.350 0.353"], "intermediate 1": ["B -0.750 2.323 -1.256", "Si 0.939 1.350 -0.682", "Si 0.786 -0.999 -0.699", "O 2.100 -2.046 -0.444", "O 0.348 -1.086 1.041", "O -0.677 -1.797 -1.094", "F 1.171 -0.991 -2.464", "O -3.059 -1.328 0.212", "O -1.642 0.620 1.774", "O 2.216 -0.196 2.800", "H -0.546 3.543 -1.306", "H -1.675 2.104 -0.457", "H -1.090 1.905 -2.371", "H 2.127 1.690 -1.545", "H 1.426 1.764 0.687", "H 2.568 -2.237 -1.269", "H 0.076 -1.970 1.333", "H -0.770 -1.926 -2.049", "H -2.761 -0.637 0.839", "H -2.233 -1.531 -0.287", "H -0.889 0.009 1.561", "H -1.624 1.269 1.044", "H 2.418 0.695 2.478", "H 1.541 -0.529 2.152"], "saddle 2": ["B -0.870 -3.400 -0.146", "Si 0.607 -1.951 -0.061", "Si -1.462 0.464 0.508", "O -1.137 0.825 -1.072", "O -0.319 0.850 1.637", "O -2.419 -0.821 0.808", "F -2.523 1.663 0.814", "O 2.417 0.922 -0.681", "O -0.343 3.555 -1.419", "O 1.376 3.037 0.767", "H -1.646 -3.259 0.824", "H -0.459 -4.571 -0.103", "H -1.532 -3.237 -1.186", "H 1.530 -2.316 1.109", "H 1.597 -2.278 -1.184", "H -0.426 0.234 -1.390", "H 0.434 0.232 1.535", "H -2.032 -1.723 0.697", "H 1.765 0.199 -0.482", "H 3.271 0.562 -0.394", "H -0.696 2.643 -1.441", "H 0.282 3.520 -0.662", "H 1.862 2.342 0.261", "H 0.722 2.506 1.261"], "the products' complex": ["B -1.205 2.569 -0.113", "Si -0.247 1.802 1.485", "Si 0.388 -0.845 -1.954", "O -0.416 0.468 -2.542", "O 1.849 -0.329 -1.408", "O -0.419 -1.778 -0.972", "F 0.707 -1.630 -3.354", "O 2.887 -1.542 0.799", "O 0.521 -2.776 1.234", "O -2.647 -0.755 0.086", "H -0.417 2.626 -1.066", "H -1.576 3.715 0.159", "H -2.189 1.885 -0.415", "H -1.072 1.716 2.740", "H 0.952 2.596 1.928", "H -0.577 1.205 -1.916", "H 2.236 -0.765 -0.608", "H 3.052 -0.880 1.486", "H 2.054 -2.008 1.082", "H 0.021 -2.361 1.952", "H 0.302 0.413 1.347", "H 0.133 -2.386 0.381", "H -2.517 0.205 -0.011", "H -1.820 -1.146 -0.319"]}, "run_times": ["search by a learned potential (OrbMol-v2) plus a model of solvation (24 atoms): 721 s on 32 vCPUs (AMD EPYC).", "convergence of saddles, with the descents to their ends, by B3LYP-D4 in C-PCM water, in PySCF, 8 runs (24 atoms): 146 to 1,817 s each on 8 vCPUs (AMD EPYC, Intel Xeon).", "relaxation of the lowest candidates by B3LYP-D4 in C-PCM water, in PySCF, 4 runs (24 atoms): 59 to 454 s each on 8 vCPUs (AMD EPYC, Intel Xeon).", "vibrations by B3LYP-D4 in C-PCM water, in PySCF, 5 runs (24 atoms): 436 to 835 s each on 16 vCPUs (AMD EPYC, Intel Xeon).", "def2-TZVPD single points in PySCF, in four functionals in SMD water, and in ωB97M-V also in C-PCM and a vacuum, 11 runs (2 to 24 atoms): 11 to 802 s each on 4 vCPUs (AMD EPYC, Intel Xeon).", "search by a learned potential (OrbMol-v2) plus a model of solvation, 2 runs (10 to 14 atoms): 103 to 170 s each on 16 vCPUs (AMD EPYC, Intel Xeon).", "relaxation of the lowest candidates by B3LYP-D4 in C-PCM water, in PySCF, 5 runs (2 to 14 atoms): 12 to 170 s each on 4 vCPUs (AMD EPYC, Intel Xeon).", "vibrations by B3LYP-D4 in C-PCM water, in PySCF, 5 runs (2 to 14 atoms): 7 to 598 s each on 4 vCPUs (AMD EPYC, Intel Xeon).", "search by a learned potential (OrbMol-v2) plus a model of solvation, 3 runs (2 to 8 atoms): 11 to 142 s each on 4 vCPUs (AMD EPYC, Intel Xeon)."]}